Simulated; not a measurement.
{"formula": "Ta4Nb3Sn", "space_group": "P4/mmm", "property": "orbital make-up of the electronic states", "method": {"name": "r²SCAN, with Löwdin's projections of the states", "program": "our DFT code", "known_error": "In our tests on 61 crystals, our DFT code and VASP agreed within 0.05 eV on a centre and 1 point on a share nine times in ten, but another choice of orbitals often changes a share by 10 to 60% of itself, and typically moves a centre by 0.1 eV, or by 0.3 for an early metal's d and 0.7 for a metal's p."}, "notes": ["Our DFT code projects the states on free atoms' orbitals, made orthogonal by Löwdin's method, and our own script averages over energy, so counts and shares are approximate.", "A shell's centre is the mean energy of the middle 80% of its filled states, over all its element's atoms, and its marks are the means around their 10% and 90% points. Its count includes its share of the bonds, so a formally empty shell has one too.", "Energies are from the Fermi level, and states are counted down to −17 eV. A shell may have gaps between its marks, so its centre is a mean and needn't be a level. Weight in a distant band can pull a mark far out, and the centre too.", "Densities of states are of both spins, and are converged to about 5%, except beside narrow peaks and in dips. Those at the Fermi level are averaged over about 0.1 eV, so beside a steep edge they take in its tail.", "The rest of the states lies in shells that aren't named, such as most elements' outer s, or in no orbital, as between the atoms. Most metals' empty p shells aren't projected on, so their neighbours' counts and shares take in part of that weight.", "These states are calculated without spin–orbit coupling, which would split Sn 5p and Ta 5d."], "structure": {"cell": {"a": 4.719, "c": 6.629}, "sites": [["Ta", "4i", 0, 0.5, 0.2356], ["Nb", "1a", 0, 0, 0], ["Nb", "1b", 0, 0, 0.5], ["Nb", "1c", 0.5, 0.5, 0], ["Sn", "1d", 0.5, 0.5, 0.5]], "relaxed_in": "r²SCAN", "starting_structure": "a calculated one from the Alexandria database"}, "values": {"filled_shells": {"Ta 5d": {"electrons_per_atom": 4.0, "centre_eV": -1.85, "lower_mark_eV": -4.0, "upper_mark_eV": -0.4}, "Nb 4d": {"electrons_per_atom": 4.3, "centre_eV": -1.82, "lower_mark_eV": -3.8, "upper_mark_eV": -0.4}, "Sn 5s": {"electrons_per_atom": 1.2, "centre_eV": -8.63, "lower_mark_eV": -9.4, "upper_mark_eV": -4.6}, "Sn 5p": {"electrons_per_atom": 2.9, "centre_eV": -3.6, "lower_mark_eV": -5.5, "upper_mark_eV": -1.1}}, "states_at_the_fermi_level_per_eV_per_atom": 0.97, "mean_states_per_eV_per_atom_in_ranges_from_the_fermi_level": {"−1.5 to 0 eV": 1.24, "−0.3 to 0 eV": 1.03, "0 to 0.3 eV": 0.82, "0 to 1.5 eV": 0.63}, "shares_at_the_fermi_level_percent": {"Ta 5d": 49, "Nb 4d": 35, "Sn 5p": 3, "Sn 5s": 1, "the rest": 13}, "states_at_the_fermi_level_per_eV_per_atom_of_its_element": {"Ta 5d": 0.96, "Nb 4d": 0.9, "Sn 5s": 0.074, "Sn 5p": 0.21}}, "ground_state": {"method": "r²SCAN", "program": "our DFT code", "energy_above_hull_meV_per_atom": 106, "magnetic_order": "none"}, "notes_on_the_results": {"notes": ["Within 1.5 eV of the Fermi level the density of states, per eV and atom and averaged over about 0.1 eV, is highest (1.91) at −1.40 eV. It stays above half of that from −1.73 to −0.83 eV, which reaches beyond those 1.5 eV. Within 1.5 eV of the Fermi level it is lowest (0.45) at +0.60 eV."]}, "run_times": {"this_property": ["Our DFT code, r²SCAN single point with density of states (8 atoms, 384 k-points, 1,960-point k-mesh for the density of states): 18 s on 16 vCPUs (Intel Xeon)."]}}